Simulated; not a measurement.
{"formula": "Cu2HgSiSe4", "space_group": "Pmn2_1", "property": "point defect", "of": {"defect": "La on Hg's site"}, "method": {"name": "HSE06 supercell at one k-point, with the atoms held where r²SCAN left them after a search in PBEsol, and corrected for its size", "program": "VASP 6.6.1, with our DFT code for the band gap and the permittivities, and pydefect 0.10.1 for the correction", "known_error": "Twenty donors' levels were 0.13 eV from measured ones on average, but the eight deeper than 0.1 eV were 0.3 off and the worst 1.2."}, "notes": ["Charges from +1 to −1 were calculated, in a supercell of 48 atoms whose images lie 9.5 Å apart. There, at one mean-value k-point, away from Γ, VASP relaxed eight defect structures with PBEsol, and then, with r²SCAN, the best at each charge that the defect held. A relaxation stops, often at its first step in the second functional, once it is predicted to gain under 4 meV more in the first or 8 meV in the second, and that gain is counted. One that runs out of steps may have up to 50 meV left. The size correction (after Kumagai and Oba) uses a static permittivity of 11.8 to 17.4 by axis, from our DFT code's perturbation theory with r²SCAN. That functional gives this crystal a direct gap of only 0.30 eV, so the permittivity is a rough one, from a coarse k-mesh that avoids the points of high symmetry.", "Where La has a partly filled d or f shell, its levels are less sure, since its structures and spins are r²SCAN's, and a hybrid too can misplace such a shell.", "A DX centre isn't ruled out, since the search has missed that deep state of charge −1 in other such donors. Only the nearest neighbours are listed, so longer bonds may be left out.", "A shallow level's depth isn't the hybrid's own, since the model takes its mass and permittivity from the study in r²SCAN.", "The remaining notes are on the crystal's structure and ground state.", "The ground state's two gaps alone don't show whether spin–orbit coupling has inverted the bands.", "r²SCAN puts Cu's and Ag's filled d levels too high, so such a compound's gap is typically 0.6 to 1.1 eV too narrow, and can close."], "caution": "Some of these results are doubtful; see the notes after them.", "structure": {"cell": {"a": 8.035, "b": 6.81, "c": 6.589}, "sites": [["Cu", "4b", 0.2517, 0.1738, 0], ["Hg", "2a", 0, 0.6493, 0.002], ["Si", "2a", 0, 0.3214, 0.4939], ["Se", "2a", 0, 0.2886, 0.8426], ["Se", "2a", 0, 0.6492, 0.4066], ["Se", "4b", 0.2268, 0.1574, 0.3642]], "relaxed_in": "r²SCAN", "starting_structure": "a calculated one from the Materials Project"}, "values": {"host_band_gap_eV": 1.05, "stable_charges": [1, 0], "transition_levels": [{"charges": "+1/0", "above_valence_band_eV": 1.05, "below_conduction_band_eV": 0.0, "kind": "shallow donor"}]}, "ground_state": {"method": "r²SCAN", "program": "our DFT code", "energy_above_hull_meV_per_atom": 0, "magnetic_order": "none"}, "notes_on_the_results": {"notes": ["VASP then ran HSE06 on two of the defect's structures and on the perfect cell, with the atoms held. Those are the states that were stable in r²SCAN or might become so, and the hybrid hasn't tested any other charge. The valence-band top is the perfect cell's highest level, moved by r²SCAN's step from its k-point to the true top, and the gap of 1.0 eV is HSE06's by our DFT code. These values leave out spin–orbit coupling, which narrows the ground state's gap by 0.02 eV.", "As the Fermi level rises through the gap, the defect's charge goes from +1 to 0. (+1/0) is shallow: no deeper state of its electron was found, and a hydrogen-like model with a calculated band mass of 0.11 free-electron masses binds it by under 0.01 eV. No negative state was found to be stable in the gap.", "Counting from the valence-band top, the study from r²SCAN's energies, in the same gap, has (+1/0) shallow, under 0.01 eV from the conduction-band bottom by a hydrogen-like model.", "At a charge of +1, it has 4 Se at 2.87 to 3.01 Å, where Hg had 4 Se at 2.67 to 2.72 Å, and lies 0.7 Å off the site.", "In HSE06 some of the charge is in a band at a charge of 0, so that state is left out.", "These further numbers aren't settled. A state at a charge of 0 isn't counted, since some of the charge is in a band. If it is counted, then by HSE06's own states, at +1 and 0, (+1/0) lies 0.56 eV inside the conduction band. The energy of so spread an electron depends on the cell. At its one k-point, the perfect crystal's lowest empty level lies 0.82 eV above the conduction-band bottom, and the electron gains up to 0.12 eV by exchange with itself."]}, "run_times": {"this_property": ["Our DFT code, HSE06 single point with band energies (16 atoms, 54 k-points, bands at 1 k-point): 3.5 min on 16 vCPUs (AMD EPYC).", "Our DFT code, r²SCAN single point with band energies (16 atoms, 54 k-points, bands at 4 k-points): 27 s on 4 vCPUs (AMD EPYC).", "Our DFT code, r²SCAN DFPT permittivity and Born charges with their ground state (16 atoms, 36 k-points): 6.0 min on 16 vCPUs (AMD EPYC).", "Our DFT code, r²SCAN DFPT Γ-point phonons with their ground state (16 atoms, 36 k-points): 62 min on 16 vCPUs (AMD EPYC).", "pydefect, finite-size charge corrections, 8 runs: 2 to 3 s each on 4 vCPUs, summing to 17 s.", "Its runs, timed or not, include those on the perfect crystal, and the semilocal search for the defect's structures."]}}